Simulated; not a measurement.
{"formula": "Fr4KCl5", "space_group": "Immm", "property": "spin–orbit splittings at the band edges", "method": {"name": "r²SCAN with spin–orbit coupling", "program": "dft", "known_error": "In our tests on 11 semiconductors with no atom heavier than tellurium, r²SCAN's split-off energies were typically 5% under the measured ones (in Carrier and Wei, arXiv:cond-mat/0403409), while its gaps are usually too narrow, and its spin splittings have had only one test against measurement (Sakano et al., arXiv:1205.3005)."}, "notes": ["The bands, and so the gap, were made self-consistent with spin–orbit coupling, with no atom moved.", "The crystal has an inversion, which with time reversal keeps every level twofold, so no band's spins are split.", "Coordinates of k are in the reciprocal axes of the conventional cell.", "The remaining notes are on the crystal's structure and ground state.", "Nearly all the compounds of Fr from which the hull is built are copies of like elements' compounds, so a missing competing phase is likelier than usual.", "The gap of a halide in r²SCAN+rVV10 is typically 25 to 35% too narrow, by our tests.", "With spin–orbit coupling a gap in r²SCAN+rVV10 is usually too narrow, so it needn't be nearer the real one than the gap without."], "values": {"r²SCAN_gap_without_the_coupling_eV": 4.96, "r²SCAN_gap_with_the_coupling_eV": 4.8, "valence_top_at": "zone-boundary point k = (0.5, 0, 0.5)", "conduction_bottom_at": "Γ", "valence_spin_splitting_meV": 0, "valence_spin_splitting_coefficient_α_eV_Å": 0, "conduction_spin_splitting_meV": 0, "conduction_spin_splitting_coefficient_α_eV_Å": 0}, "structure": {"cell": {"a": 4.798, "b": 6.932, "c": 24.755}, "sites": [["Fr", "4i", 0, 0, 0.1913], ["Fr", "4i", 0, 0, 0.3997], ["K", "2a", 0, 0, 0], ["Cl", "2d", 0.5, 0, 0.5], ["Cl", "4j", 0.5, 0, 0.0843], ["Cl", "4j", 0.5, 0, 0.2943]], "relaxed_in": "r²SCAN+rVV10", "starting_structure": "a guess, made by putting other elements into another crystal's structure, with its cell estimated from like compounds, by learned potentials and a fit to DFT's volumes"}, "ground_state": {"method": "r²SCAN+rVV10", "program": "dft", "energy_above_hull_meV_per_atom": 55, "magnetic_order": "none"}, "notes_on_the_results": {"notes": ["Without the coupling, neither edge is a threefold level that lies clear of the other bands, so no split-off energy is given."]}, "run_times": {"this_property": ["r²SCAN single point, 2 runs (10 atoms): 16 s (25 k-points) and 37 s (96 k-points) on 4 vCPUs (Intel Xeon).", "r²SCAN single point with band energies, 2 runs (10 atoms, 25 k-points): 23 s (bands at 19 k-points) and 38 s (bands at 36 k-points) on 4 vCPUs (Intel Xeon).", "r²SCAN+SOC single point with band energies (10 atoms, 25 k-points, with a search for the band edges over many further k-points): 8.2 min on 16 vCPUs (Intel Xeon).", "Together these used 2.3 vCPU-hours."]}}